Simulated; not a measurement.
{"formula": "Rb3Cu2InF9", "space_group": "C2/m", "property": "orbital make-up of the electronic states", "method": {"name": "r²SCAN+U (U = 3 eV on Cu), with Löwdin's projections of the states", "program": "our DFT code", "known_error": "In our tests on eleven compounds of Cr to Ni, VASP's U, which acts on other orbitals than our DFT code's, gave the d states 1 to 9 points more of the valence edge, in one made the lowest empty state another band's, and moved the d states' centre up by up to 0.4 eV and the anion's p down by up to 0.6 in the five where those were compared, while another choice of orbitals often changes a share by 10 to 60% of itself."}, "notes": ["Our DFT code projects the states on free atoms' orbitals, made orthogonal by Löwdin's method, and our own script averages over energy, so counts and shares are approximate.", "A shell's centre is the mean energy of the middle 80% of its filled states, over all its element's atoms, and its marks are the means around their 10% and 90% points. Its count includes its share of the bonds, so a formally empty shell has one too.", "What a shell has below the lowest energy that is counted, as in the 2s bands of N, O and F, is left out, so its count can be short.", "Energies are from the Fermi level, and states are counted down to −12 eV, or −17 for Rb 4p and In 5s. A shell may have gaps between its marks, so its centre is a mean and needn't be a level. Weight in a distant band can pull a mark far out, and the centre too.", "The U lowers the filled states of the shell that it acts on and raises the empty ones, so these figures depend on its size.", "Densities of states are of both spins, and are converged to about 5%, except beside narrow peaks and in dips. Those at the Fermi level are averaged over about 0.1 eV, so beside a steep edge they take in its tail.", "The empty d shell of Rb isn't projected on, though those of Ca, Sr and Ba are. So the other atoms' figures take in part of that weight, and can read up to about a fifth higher than they would beside one of those three.", "The rest of the states lies in shells that aren't named, such as most elements' outer s, or in no orbital, as between the atoms. Most metals' empty p shells aren't projected on, so their neighbours' counts and shares take in part of that weight.", "These states are calculated without spin–orbit coupling, which would split In 5p and Rb 4p.", "The remaining notes are on the crystal's structure and ground state.", "r²SCAN+U can choose the wrong magnetic order, or give one to a crystal that really has none.", "With a U, an order of the d orbitals can distort a crystal far more than it really does."], "caution": "The crystal's structure or ground state is in some doubt; see the notes after the results.", "values": {"filled_shells": {"Rb 4p": {"electrons_per_atom": 6.0, "centre_eV": -10.55, "lower_mark_eV": -10.7, "upper_mark_eV": -10.1}, "Cu 3d": {"electrons_per_atom": 9.5, "centre_eV": -2.67, "lower_mark_eV": -5.3, "upper_mark_eV": -1.3}, "In 5s": {"electrons_per_atom": 0.4, "centre_eV": -8.3, "lower_mark_eV": -8.5, "upper_mark_eV": -5.7}, "In 5p": {"electrons_per_atom": 0.5, "centre_eV": -6.78, "lower_mark_eV": -9.9, "upper_mark_eV": -4.9}, "F 2p": {"electrons_per_atom": 5.7, "centre_eV": -5.21, "lower_mark_eV": -6.9, "upper_mark_eV": -3.7}}, "states_at_the_fermi_level_per_eV_per_atom": 0.056, "mean_states_per_eV_per_atom_in_ranges_from_the_fermi_level": {"−1.5 to 0 eV": 0.12, "−0.3 to 0 eV": 0.22, "0 to 0.3 eV": 0.046, "0 to 1.5 eV": 0.044}, "shares_at_the_fermi_level_percent": {"Cu 3d": 88, "F 2p": 8, "In 5s": 1, "the rest": 3}, "states_at_the_fermi_level_per_eV_per_atom_of_its_element": {"Cu 3d": 0.37, "In 5s": 0.006, "In 5p": 0.002, "F 2p": 0.008}}, "structure": {"cell": {"a": 10.157, "b": 6.064, "c": 7.361, "beta": 92.72}, "sites": [["Rb", "2a", 0, 0, 0], ["Rb", "4i", 0.332, 0, 0.3149], ["Cu", "4i", 0.3342, 0, 0.8473], ["In", "2c", 0, 0, 0.5], ["F", "2b", 0, 0.5, 0], ["F", "4e", 0.25, 0.25, 0], ["F", "4i", 0.1737, 0, 0.6652], ["F", "8j", 0.0784, 0.2433, 0.3385]], "relaxed_in": "r²SCAN+U (U = 3 eV on Cu)", "starting_structure": "a calculated one from the Alexandria database"}, "ground_state": {"method": "r²SCAN+U", "program": "our DFT code", "energy_above_hull_meV_per_atom": 39, "magnetic_order": "ferromagnetic", "kind_of_order_is_decided_in_this_method": false}, "notes_on_the_results": {"notes": ["Within 1.5 eV of the Fermi level the density of states, per eV and atom and averaged over about 0.1 eV, is highest (0.27) at −0.15 eV. It stays above half of that from −0.28 to −0.03 eV. Unaveraged, it is under 0.002, as in a gap or a very light band, from about +0.68 to +1.58 eV.", "The remaining notes are on the crystal's structure and ground state.", "The crystal's relaxation began in space group P-3m1 with 15 atoms in the primitive cell, and didn't keep that symmetry.", "The lowest calculated mixture of competing phases rests on the fitted energy of Cu, with which that metal's compounds are usually off by 0.1 eV for each of its atoms, and seldom by over 0.3. Alloys and other metal-rich compounds of Cu are left out in r²SCAN+U, and one of them might lower the mixture.", "The magnetic order is undecided, since the lowest states are too close to rank with confidence.", "The electrons with a U may settle in several states, and this is the lowest that a search found in this cell.", "The crystal comes out as a metal with its U, which suits insulators: a U favours moments, and an order of charges or orbitals that would open a gap can be missed."]}, "run_times": {"this_property": ["Our DFT code, r²SCAN+U single point with density of states (15 atoms, 245 k-points, 1,521-point k-mesh for the density of states, spin-polarised): 2.4 min on 16 vCPUs (Intel Xeon)."]}}